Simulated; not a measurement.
{"formula": "Ca3Cu2Ga3", "space_group": "Cmcm", "property": "relaxed structure and formation energy", "method": {"name": "r²SCAN", "program": "dft", "known_error": "On alloys and other crystals with few anions or none in our tests, it missed measured formation enthalpies by 0.05 eV per atom and volumes by 1.5% on average. Its competing phases and elements may have used any of our builds. Put on one zero, their energies agreed within 0.13 meV per atom in nine of ten, but about one magnetic run in fifty ended in another state."}, "notes": ["A learned potential took the relaxation's first steps, and DFT finished it. No distortion of lower symmetry was looked for, except any that an order of spins or orbitals brings, so the crystal may be unstable against one.", "The hull is built from a list of measured and predicted phases of these elements, in the same method. Most of those were relaxed by a learned potential and then loosely by DFT, which in a few left the potential's cell as it was.", "In our tests the cohesive energies of 22 transition metals missed by 0.4 eV per atom on average, and a compound carries its elements' errors in proportion.", "The states at the Fermi level are averaged over about 0.1 eV.", "A label such as Ca1 counts that element's sites, in the structure's order.", "The formation energy is relative to fcc Ca, fcc Cu and α-Ga.", "Our list of phases has no other structure of this formula, so none was compared."], "structure": {"cell": {"a": 4.442, "b": 10.259, "c": 14.729}, "sites": [["Ca", "4c", 0, 0.112, 0.25], ["Ca", "8f", 0, 0.4082, 0.1081], ["Cu", "8f", 0, 0.2955, 0.597], ["Ga", "4c", 0, 0.8093, 0.25], ["Ga", "8f", 0, 0.1225, 0.0379]], "relaxed_in": "r²SCAN", "before_relaxation": {"source": "a calculated one from the Alexandria database", "space_group": "Cmcm", "cell": {"a": 4.476, "b": 10.406, "c": 14.83}, "sites": [["Ca", "4c", 0, 0.1169, 0.25], ["Ca", "8f", 0, 0.4099, 0.1082], ["Cu", "8f", 0, 0.2948, 0.5979], ["Ga", "4c", 0, 0.8163, 0.25], ["Ga", "8f", 0, 0.1232, 0.0384]]}}, "values": {"formation_energy_eV_per_atom": -0.405, "energy_above_hull_meV_per_atom": 20, "cohesive_energy_eV_per_atom": 3.22, "band_gap_eV": 0.0, "states_at_fermi_level_per_eV_per_atom": 0.56, "unenhanced_sommerfeld_coefficient_mJ_per_K2_per_mol_of_atoms": 1.33, "density_g_per_cm3": 4.52, "volume_Å3_per_atom": 20.98, "magnetic_order": "none", "dimensions_of_bonding": 3, "is_polar": false, "nearest_neighbours_Å": {"Cu–Ga": 2.5, "Ca–Ga": 3.01, "Ca–Cu": 3.04}, "neighbours": {"Ca1": "5 Ga (2 at 3.01, 1 at 3.11 and 2 at 3.13 Å), 4 Cu at 3.30 Å and 6 Ca (2 at 3.69 and 4 at 3.70 Å)", "Ca2": "4 Cu (1 at 3.04, 2 at 3.05 and 1 at 3.23 Å), 7 Ga (3 at 3.11, 2 at 3.21 and 2 at 3.29 Å) and 4 Ca (1 at 3.69 and 3 at 3.70 Å)", "Cu": "4 Ga (1 at 2.50, 2 at 2.53 and 1 at 2.66 Å) and 6 Ca at 3.04 to 3.30 Å", "Ga1": "2 Cu at 2.50 Å (129° apart) and 7 Ca (2 at 3.01, 1 at 3.11 and 4 at 3.21 Å)", "Ga2": "3 Cu (2 at 2.53 and 1 at 2.66 Å), 1 Ga at 2.75 Å and 6 Ca (3 at 3.11, 1 at 3.13 and 2 at 3.29 Å)"}, "shortest_distances_of_other_pairs_Å": {"Cu–Cu": 3.74}, "lowest_mixture_of_other_formulas": [{"formula": "CaCuGa", "space_group": "Imm2", "share_of_atoms": 0.75, "formation_energy_eV_per_atom": -0.389, "structure_is_by_analogy": true}, {"formula": "CaGa", "space_group": "Cmcm", "share_of_atoms": 0.25, "formation_energy_eV_per_atom": -0.534, "structure_is_from": "the Materials Project"}], "energy_above_that_mixture_meV_per_atom": 20}, "notes_on_the_results": {"notes": ["The relaxed crystal is itself among the listed phases, one from Alexandria.", "No moments survive from a start with parallel spins."]}, "run_times": {"relaxation_and_ground_state": ["The learned potential PET-MAD, first guess at the structure, which DFT may not use (16 atoms): 30 s on 4 vCPUs (Intel Xeon).", "r²SCAN single point, 2 runs (16 atoms): 21 s (120 k-points, light settings) and 26 s (30 k-points, spin-polarised) on 4 vCPUs (AMD EPYC).", "r²SCAN single point, 2 runs (16 atoms): 12 s (288 k-points) and 19 s (120 k-points, spin-polarised, light settings) on 16 vCPUs (AMD EPYC).", "r²SCAN relaxation (16 atoms, 120 k-points, 4 steps): 16 s on 16 vCPUs (AMD EPYC).", "r²SCAN single point with band energies (16 atoms, 160 k-points, bands at 147 k-points): 36 s on 16 vCPUs (AMD EPYC).", "Together these used 27 vCPU-minutes."]}}